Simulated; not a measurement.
{"formula": "C12H10ClN3O4", "space_group": "P-1", "property": "orbital make-up of the electronic states", "method": {"name": "r²SCAN+rVV10, with Löwdin's projections of the states", "program": "our DFT code", "known_error": "In our tests on 61 crystals, our DFT code and VASP agreed within 0.05 eV on a centre and 1 point on a share nine times in ten, but another choice of orbitals often changes a share by 10 to 60% of itself, and typically moves a centre by 0.1 eV, or by 0.3 for an early metal's d and 0.7 for a metal's p."}, "notes": ["Our DFT code projects the states on free atoms' orbitals, made orthogonal by Löwdin's method, and our own script averages over energy, so counts and shares are approximate.", "A shell's centre is the mean energy of the middle 80% of its filled states, over all its element's atoms, and its marks are the means around their 10% and 90% points. Its count includes its share of the bonds, so a formally empty shell has one too.", "Energies are from the valence-band top, and states are counted down to −12 eV. A shell may have gaps between its marks, so its centre is a mean and needn't be a level. Weight in a distant band can pull a mark far out, and the centre too.", "The shares of the highest filled and the lowest empty state are means over any states that are degenerate with them. Those within 0.3 eV can differ, since a flatter band nearby can outweigh that state.", "The rest of the states lies in shells that aren't named, such as most elements' outer s, or in no orbital, as between the atoms.", "The remaining notes are on the crystal's structure and ground state.", "In a crystal of molecules, the gap in r²SCAN+rVV10 was typically 35 to 45% narrower than by G₀W₀ in our tests."], "caution": "Some of these results are doubtful; see the notes after them.", "values": {"filled_shells": {"C 2p": {"electrons_per_atom": 2.7, "centre_eV": -5.1, "lower_mark_eV": -9.8, "upper_mark_eV": -1.2}, "H 1s": {"electrons_per_atom": 0.6, "centre_eV": -6.19, "lower_mark_eV": -9.8, "upper_mark_eV": -3.6}, "O 2p": {"electrons_per_atom": 4.6, "centre_eV": -3.56, "lower_mark_eV": -8.0, "upper_mark_eV": -1.2}, "N 2p": {"electrons_per_atom": 3.1, "centre_eV": -5.75, "lower_mark_eV": -10.2, "upper_mark_eV": -1.2}, "Cl 3p": {"electrons_per_atom": 5.0, "centre_eV": -3.25, "lower_mark_eV": -6.7, "upper_mark_eV": -1.3}}, "shares_within_0.3_eV_of_the_valence_band_top_percent": {"C 2p": 66, "N 2p": 21, "O 2p": 11, "Cl 3p": 1, "the rest": 1}, "shares_within_0.3_eV_of_the_conduction_band_bottom_percent": {"O 2p": 42, "C 2p": 29, "N 2p": 27, "the rest": 3}, "shares_of_the_highest_filled_state_percent": {"C 2p": 67, "N 2p": 21, "O 2p": 9, "Cl 3p": 2, "the rest": 1}, "shares_of_the_lowest_empty_state_percent": {"O 2p": 44, "C 2p": 27, "N 2p": 26, "the rest": 3}}, "structure": {"cell": {"a": 7.382, "b": 7.482, "c": 12.423, "alpha": 81.91, "beta": 87.57, "gamma": 59.63}, "sites": [["C", "2i", 0.086, 0.2224, 0.4662], ["C", "2i", 0.107, 0.209, 0.578], ["C", "2i", 0.1663, 0.1927, 0.0916], ["C", "2i", 0.2042, 0.2202, 0.9815], ["C", "2i", 0.181, 1.0084, 0.1418], ["C", "2i", 0.2261, 0.256, 0.4012], ["C", "2i", 0.2623, 0.2339, 0.6217], ["C", "2i", 0.2716, 0.2439, 0.7408], ["C", "2i", 0.2551, 0.0605, 0.9189], ["C", "2i", 0.2388, 0.8498, 0.0784], ["C", "2i", 0.2754, 0.8716, 0.9686], ["C", "2i", 0.3955, 0.2641, 0.5479], ["H", "2i", -0.0021, 0.8174, 0.3674], ["H", "2i", 0.0362, 0.7922, 0.57], ["H", "2i", 0.1236, 0.3201, 0.1378], ["H", "2i", 0.1931, 0.3647, 0.9445], ["H", "2i", 0.1483, 0.987, 0.2267], ["H", "2i", 0.2168, 0.2704, 0.3132], ["H", "2i", 0.2989, 0.6245, 0.7256], ["H", "2i", 0.2899, 0.9588, 0.7697], ["H", "2i", 0.3161, 0.7452, 0.9223], ["H", "2i", 0.4138, 0.7216, 0.6523], ["O", "2i", 0.2658, 0.3948, 0.7732], ["O", "2i", 0.1977, 0.6416, 0.2219], ["O", "2i", 0.2982, 0.7548, 0.7026], ["O", "2i", 0.3189, 0.5108, 0.0729], ["N", "2i", 0.2791, 0.0793, 0.8062], ["N", "2i", 0.2535, 0.654, 0.1277], ["N", "2i", 0.381, 0.2731, 0.4416], ["Cl", "2i", 0.4007, 0.7139, 0.4044]], "relaxed_in": "r²SCAN+rVV10", "starting_structure": "a measured one from the Crystallography Open Database"}, "ground_state": {"method": "r²SCAN+rVV10", "program": "our DFT code", "energy_above_hull_meV_per_atom": 347, "magnetic_order": "none"}, "notes_on_the_results": {"notes": ["What a shell has below the lowest energy that is counted, as in the 2s bands of N, O and F, is left out, so its count can be short. That limit may run through a band here, so the marks and centres of N 2p may depend on it.", "The remaining notes are on the crystal's structure and ground state.", "Its volume ends 8% smaller than in the measured structure from which it began. The calculation leaves out thermal and zero-point expansion."]}, "run_times": {"this_property": ["Our DFT code, r²SCAN+rVV10 single point with density of states (60 atoms, 48 k-points, 405-point k-mesh for the density of states): 3.9 min on 16 vCPUs (AMD EPYC)."]}}